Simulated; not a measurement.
{"formula": "Ir6Zn5Ge", "space_group": "Cmmm", "property": "band gap", "method": {"name": "HSE06, without phonons or spin–orbit coupling", "program": "dft", "known_error": "In our tests HSE06 closed several narrow gaps, of up to 0.3 eV, and an optical one of 0.75 eV. A zero can also be false where the real crystal has a lower symmetry."}, "structure": {"cell": {"a": 4.249, "b": 12.755, "c": 6.01}, "sites": [["Ir", "4k", 0, 0, 0.2574], ["Ir", "8n", 0, 0.3373, 0.2513], ["Zn", "2b", 0.5, 0, 0], ["Zn", "4i", 0, 0.1674, 0], ["Zn", "4j", 0, 0.1727, 0.5], ["Ge", "2c", 0.5, 0, 0.5]], "relaxed_in": "r²SCAN", "starting_structure": "a calculated one from the Alexandria database"}, "values": {"band_gap_eV": 0.0, "band_gap_with_spin_orbit_eV": null}, "ground_state": {"method": "r²SCAN", "program": "dft", "energy_above_hull_meV_per_atom": 8, "band_gap_eV": 0.0, "band_gap_with_spin_orbit_eV": 0.0, "magnetic_order": "none"}, "notes_on_the_results": {"notes": ["HSE06 with spin–orbit coupling wasn't run, since so plain a metal would have no gap with it either."]}, "run_times": {"this_property": ["HSE06 single point with band energies (12 atoms, 135 k-points, bands at 13 k-points): 43 s on 16 vCPUs (AMD EPYC)."]}}